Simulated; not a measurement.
{"formula": "In4Br7", "space_group": "C2/c", "property": "orbital make-up of the electronic states", "method": {"name": "r²SCAN+rVV10, with Löwdin's projections of the states", "program": "our DFT code", "known_error": "In our tests on 61 crystals, our DFT code and VASP agreed within 0.05 eV on a centre and 1 point on a share nine times in ten, but another choice of orbitals often changes a share by 10 to 60% of itself, and typically moves a centre by 0.1 eV, or by 0.3 for an early metal's d and 0.7 for a metal's p."}, "notes": ["Our DFT code projects the states on free atoms' orbitals, made orthogonal by Löwdin's method, and our own script averages over energy, so counts and shares are approximate.", "A shell's centre is the mean energy of the middle 80% of its filled states, over all its element's atoms, and its marks are the means around their 10% and 90% points. Its count includes its share of the bonds, so a formally empty shell has one too.", "Energies are from the valence-band top, and states are counted down to −17 eV. A shell may have gaps between its marks, so its centre is a mean and needn't be a level. Weight in a distant band can pull a mark far out, and the centre too.", "The shares of the highest filled and the lowest empty state are means over any states that are degenerate with them. Those within 0.3 eV can differ, since a flatter band nearby can outweigh that state.", "The rest of the states lies in shells that aren't named, such as most elements' outer s, or in no orbital, as between the atoms.", "These states are calculated without spin–orbit coupling, which would split Br 4p and In 5p.", "The remaining notes are on the crystal's structure and ground state.", "The gap of a halide in r²SCAN+rVV10 is typically 25 to 35% too narrow, by our tests."], "structure": {"cell": {"a": 13.104, "b": 7.484, "c": 30.871, "beta": 98.24}, "sites": [["In", "4c", 0.25, 0.25, 0], ["In", "4e", 0, 0.1934, 0.25], ["In", "8f", 0.0734, 0.2491, 0.4715], ["In", "8f", 0.1404, 0.2244, 0.6829], ["In", "8f", 0.2102, 0.2444, 0.8734], ["Br", "8f", 0.0156, 0.0109, 0.1492], ["Br", "8f", 0.0682, 0.3028, 0.9493], ["Br", "8f", 0.0738, 0.4696, 0.1626], ["Br", "8f", 0.1579, 0.1602, 0.7643], ["Br", "8f", 0.1589, 0.0257, 0.05], ["Br", "8f", 0.1851, 0.32, 0.34], ["Br", "8f", 0.2091, 0.4725, 0.5506]], "relaxed_in": "r²SCAN+rVV10", "starting_structure": "a calculated one from the Materials Project"}, "values": {"filled_shells": {"In 5s": {"electrons_per_atom": 1.6, "centre_eV": -2.93, "lower_mark_eV": -6.9, "upper_mark_eV": -0.2}, "In 5p": {"electrons_per_atom": 1.0, "centre_eV": null, "lower_mark_eV": null, "upper_mark_eV": -1.7}, "Br 4p": {"electrons_per_atom": 5.3, "centre_eV": -2.23, "lower_mark_eV": -4.1, "upper_mark_eV": -1.1}}, "shares_within_0.3_eV_of_the_valence_band_top_percent": {"Br 4p": 48, "In 5s": 47, "In 5p": 5, "the rest": 1}, "shares_within_0.3_eV_of_the_conduction_band_bottom_percent": {"In 5s": 47, "Br 4p": 35, "In 5p": 10, "the rest": 8}, "shares_of_the_highest_filled_state_percent": {"Br 4p": 50, "In 5s": 44, "In 5p": 5, "the rest": 1}, "shares_of_the_lowest_empty_state_percent": {"In 5s": 50, "Br 4p": 33, "In 5p": 10, "the rest": 7}}, "ground_state": {"method": "r²SCAN+rVV10", "program": "our DFT code", "energy_above_hull_meV_per_atom": 28, "magnetic_order": "none"}, "notes_on_the_results": {"notes": ["Part of In 5p lies far down, among the s bands, which pull its lower mark down to −14.8 eV, and can pull its centre too, which comes out at −5.44 eV, so neither is given as a value."]}, "run_times": {"this_property": ["Our DFT code, r²SCAN+rVV10 single point with density of states (44 atoms, 4×4×4 k-mesh, 9×9×9 k-mesh for the density of states): 15 min on 16 vCPUs (AMD EPYC)."]}}